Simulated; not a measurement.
{"formula": "HfGeS4", "space_group": "Cmc2_1", "property": "lattice thermal conductivity", "of": {"temperature_K": 300}, "method": {"name": "the phonons' Boltzmann equation with three-phonon, four-phonon and isotope scattering, and wave-like tunnelling between branches, on forces from r²SCAN+rVV10", "program": "The DFT code, phono3py 4.13 and FourPhonon 1.3, with our own scripts for the force constants", "known_error": "In our test of r²SCAN+rVV10 near 300 K on 14 crystals of layers or chains, and none of molecules, it was typically a factor of 1.4 from the measured value, and mostly too high."}, "notes": ["The conductivity is a mean over directions, for the perfect lattice as it is at 0 K, whether or not that survives to this temperature.", "The force constants were fitted to the forces in 118 randomly displaced supercells, with Born charges found by perturbation theory with r²SCAN.", "Across weak bonds the value is the least sure: in three layered crystals, other random supercells moved it by 11 to 24%, and the ratio of the best direction to the worst by up to 37%.", "The strongest bonds set the cubic forces' share, which says little of a loosely held atom.", "The carriers' medians are weighted by the heat that each mode carries, and that of the free path needn't be the product of the other two. These medians follow whichever modes still carry the heat, so more scattering can raise them.", "The carriers' speed along a direction is only its part that way, and the figures that name no direction are of the mean.", "Branches are counted from the lowest at each wavevector.", "The phonons' mesh has 850 wavevectors, and a listed mode's share of the heat is that of all its equivalent wavevectors together. The modes nearest Γ also stand for the longer waves that the mesh misses, so their shares, and those of the lowest frequencies, depend on the mesh.", "Tunnelling between branches is in the conductivity, and is left out of the shares of the heat and of the medians.", "The grains' walls are taken to scatter every phonon. The values by axis within one grain include tunnelling.", "The crystal is taken as perfectly ordered, and any mixing of its elements on one kind of site, as in a solid solution, would usually lower the conductivity, and greatly if their masses differ widely.", "An element's sites are numbered in the order in which the structure lists them.", "Wavevectors q are in the reciprocal axes of the conventional cell.", "The values leave out spin–orbit coupling."], "caution": "The crystal's structure or ground state is in some doubt; see the notes after the results.", "values": {"conductivity_W_per_m_K": 10, "conductivity_by_axis_W_per_m_K": {"a": 24, "b": 1.6, "c": 5.3}, "isotopically_pure_conductivity_W_per_m_K": 11, "conductivity_in_100_nm_grains_W_per_m_K": 5.9, "conductivity_by_axis_within_one_100_nm_grain_W_per_m_K": {"a": 14, "b": 0.66, "c": 2.7}, "frequency_below_which_heat_is_carried_in_100_nm_grains_cm-1": {"50%": 71, "90%": 165}, "percent_of_heat_by_the_lowest_three_branches_in_100_nm_grains": 45, "lattice_thermal_diffusivity_mm2_per_s": 6.0, "isochoric_heat_capacity_MJ_per_m3_K": 1.71, "heat_carriers": {"median_free_path_nm": 59, "median_speed_km_per_s": 2.3, "median_lifetime_ps": 24, "percent_of_heat_capacity_that_carries_half_the_heat": 2.3}, "heat_carriers_along_the_best_direction": {"median_speed_km_per_s": 2.2, "median_lifetime_ps": 19, "percent_of_heat_capacity_that_carries_half_the_heat": 2.4}, "heat_carriers_along_the_worst_direction": {"median_speed_km_per_s": 1.2, "median_lifetime_ps": 78, "percent_of_heat_capacity_that_carries_half_the_heat": 0.11}, "frequency_below_which_heat_is_carried_cm-1": {"50%": 57, "90%": 125}, "percent_of_heat_by_frequency_cm-1": {"0 to 20": 11, "20 to 40": 24, "40 to 60": 19, "60 to 80": 15, "80 to 100": 11, "100 to 120": 7, "120 to 140": 4, "140 to 160": 2, "160 to 180": 1, "180 to 200": 1, "over 200": 4}, "percent_of_heat_by_branch": {"1": 16, "2": 18, "3": 25, "4": 8, "5": 8, "6": 6, "7 to 36": 19}, "modes_that_carry_the_most_heat": [{"branch": 3, "at": "q = (1/17, 1/5, 1/5)", "equivalent_wavevectors": 8, "frequency_cm-1": 39, "speed_km_per_s": 4.2, "lifetime_ps": 58, "percent_of_heat": 2.4}, {"branch": 3, "at": "q = (1/17, 1/5, 0)", "equivalent_wavevectors": 4, "frequency_cm-1": 31, "speed_km_per_s": 5.0, "lifetime_ps": 78, "percent_of_heat": 2.3}, {"branch": 3, "at": "q = (1/17, 0, 1/5)", "equivalent_wavevectors": 4, "frequency_cm-1": 37, "speed_km_per_s": 4.4, "lifetime_ps": 76, "percent_of_heat": 2.1}, {"branch": 3, "at": "q = (1/17, 0, 0)", "equivalent_wavevectors": 2, "frequency_cm-1": 29, "speed_km_per_s": 5.2, "lifetime_ps": 100, "percent_of_heat": 2.0}, {"branch": 2, "at": "q = (1/17, 0, 0)", "equivalent_wavevectors": 2, "frequency_cm-1": 14, "speed_km_per_s": 2.6, "lifetime_ps": 370, "percent_of_heat": 1.8}, {"branch": 2, "at": "q = (0, 0, 1/5)", "equivalent_wavevectors": 2, "frequency_cm-1": 17, "speed_km_per_s": 2.5, "lifetime_ps": 220, "percent_of_heat": 1.3}, {"branch": 3, "at": "q = (0, 1/5, 0)", "equivalent_wavevectors": 2, "frequency_cm-1": 12, "speed_km_per_s": 2.5, "lifetime_ps": 380, "percent_of_heat": 1.3}, {"branch": 2, "at": "q = (1/17, 1/5, 0)", "equivalent_wavevectors": 4, "frequency_cm-1": 16, "speed_km_per_s": 2.4, "lifetime_ps": 180, "percent_of_heat": 1.2}], "heat_capacity_weighted_anharmonic_linewidth_percent_of_frequency": 0.81, "cubic_forces_at_classical_thermal_displacements_percent_of_harmonic": 16, "four_phonon_percent_of_heat_carrying_phonons_scattering": 5, "tunnelling_percent_of_conductivity": 1}, "structure": {"cell": {"a": 3.568, "b": 14.445, "c": 10.061}, "sites": [["Hf", "4a", 0, 0.1504, 0], ["Ge", "4a", 0, 0.2812, 0.2068], ["S", "4a", 0, 0.1166, 0.7383], ["S", "4a", 0, 0.2305, 0.4258], ["S", "4a", 0, 0.4076, 0.668], ["S", "4a", 0, 0.4793, 0.4879]], "relaxed_in": "r²SCAN+rVV10", "starting_structure": "a calculated one from the Open Quantum Materials Database"}, "ground_state": {"method": "r²SCAN+rVV10", "program": "dft", "energy_above_hull_meV_per_atom": 84, "magnetic_order": "none"}, "notes_on_the_results": {"notes": ["The conductivity would be 7% higher without four-phonon scattering, and 9% lower in the relaxation-time approximation.", "Our own correction for the longest sound waves, which phono3py's mesh samples poorly, gives 9% of the conductivity.", "By the fitted force constants, the lowest optical mode at Γ is 50 cm⁻¹, moving the atoms mostly along b, with 44% of its kinetic energy on S (19% on S3 and 11% on S4), 29% on Ge and 27% on Hf; and the lowest mode of the waves that double the cell, at q = (0, 0, 1/2), is 29 cm⁻¹, moving the atoms mostly along b, with 44% of its kinetic energy on Hf, 38% on S (12% on S3 and 11% on S4) and 18% on Ge. Under 40 cm⁻¹ the fit can be off by tens of cm⁻¹, and can hide a weak instability. A mode can be low because its atoms are heavy, so these shares needn't show which atom is held most loosely.", "A separate calculation of its harmonic spectrum, by frozen waves, found no imaginary mode at its own wavevectors.", "The remaining notes are on the crystal's structure and ground state.", "At its size, the gap in r²SCAN+rVV10 is typically 20 to 40% too narrow, by our tests, and can be under half the real one."]}, "run_times": {"this_property": ["Drawing of randomly displaced supercells: 1 s on 4 vCPUs (AMD EPYC).", "r²SCAN+rVV10 single point, 122 runs: from 5 s (36 atoms, 2×2×2 k-mesh) to 34 s (60 atoms, 18 k-points) on 16 vCPUs (AMD EPYC), summing to 28 min.", "r²SCAN DFPT permittivity and Born charges with their ground state (12 atoms, 120 k-points, further k-points of its own for the field's response): 41 s on 16 vCPUs (AMD EPYC).", "phono3py and FourPhonon, phonon Boltzmann transport with three-phonon scattering and randomly sampled four-phonon processes, after a fit of force constants to given forces (12 atoms, 850 three-phonon q-points): 5.4 min on 16 vCPUs (AMD EPYC).", "Together these used 9.1 vCPU-hours."]}}